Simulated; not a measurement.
{"formula": "BaEuCu2Sb2", "space_group": "P-3m1", "property": "Mössbauer parameters", "of": {"nucleus": "121Sb"}, "method": {"name": "r²SCAN+rVV10", "program": "dft", "known_error": "In our tests its isomer shifts missed 16 measured ones by 0.5 mm/s on average, and its quadrupole couplings missed 83 measured ones of various elements, three of them Sb's, by 10% in the median."}, "notes": ["The parameters are for atoms at rest. Velocities are for the γ ray of 37.13 keV. The coupling is eQVzz, for the ground level's tabulated quadrupole moment Q of −543 mb (Stone, IAEA, INDC(NDS)-0833, 2021).", "The hyperfine field rests on the calculated magnetic order, leaves out its orbital and dipolar parts, and isn't given as a value. At Sb in Pd₂MnSb it was 15% too large (Phys. Rev. C 13, OSTI 7362589).", "The isomer shift is against InSb, from the density at the nucleus by a straight line that is fitted to the measured shifts of 16 sites. In our tests that line put InSb itself at +0.47 mm/s, and not at zero. How well it ranks similar crystals hasn't been tested.", "Spin–orbit coupling is left out, which can move the gradients at and beside Eu and Sb. In our tests it moved some heavy elements' by next to nothing, and Bi's in Bi₂Se₃ by over half.", "The gradients are those of the magnetic state, whose order, uneven filling of the orbitals or slight distortion can give a site a gradient or an asymmetry that the structure's symmetry forbids.", "The remaining notes are on the crystal's structure and ground state.", "r²SCAN can make the volume of a compound of divalent Eu 5% too small."], "caution": "The crystal's structure or ground state is in some doubt; see the notes after the results.", "values": {"sites": {"Sb": {"isomer_shift_mm_per_s": 1.88, "quadrupole_coupling_mm_per_s": 3.8, "Vzz_1e21_V_per_m2": -8.67, "asymmetry": 0, "Vzz_axis": "along c", "contact_hyperfine_field_T": null}}}, "structure": {"cell": {"a": 4.511, "c": 8.964}, "sites": [["Ba", "1a", 0, 0, 0], ["Eu", "1b", 0, 0, 0.5], ["Cu", "2d", "1/3", "2/3", 0.2788], ["Sb", "2d", "1/3", "2/3", 0.7322]], "relaxed_in": "r²SCAN+rVV10", "starting_structure": "a calculated one from the Open Quantum Materials Database"}, "ground_state": {"method": "r²SCAN+rVV10", "program": "dft", "energy_above_hull_meV_per_atom": 0, "magnetic_order": "ferromagnetic", "kind_of_order_is_decided_in_this_method": false}, "notes_on_the_results": {"notes": ["At Sb the calculation gives a contact hyperfine field of −9.2 T, counted as positive along the crystal's net spin moment.", "By Löwdin's projections, Sb's valence shell holds 1.50 s and 4.02 p electrons, of which the p orbital along the axis of Vzz holds 1.40 electrons, and the two across it 1.31 each on average. These counts move charge from anions to cations, so they compare only between sites with like neighbours, and to about 0.03 electron. In our tests an imbalance of under 0.2 electron followed the gradient poorly. In a few test crystals an s electron was worth about −19 mm/s of shift, and a p electron +1.", "The remaining notes are on the crystal's structure and ground state.", "The magnetic order is undecided, since the lowest states are too close to rank with confidence.", "r²SCAN puts europium's filled 4f states too high, which often closes a gap, and then makes its magnetic order unreliable. In that functional the crystal's electrons nearly fill whole bands, so the real one may well be a semiconductor.", "Spin–orbit coupling takes the ground state's density of states at the Fermi level from 0.18 to 0.32 per eV per atom.", "r²SCAN+rVV10 can choose the wrong magnetic order in a metal."]}, "run_times": {"this_property": ["r²SCAN+rVV10 single point with electric field gradients, 2 runs (6 atoms, spin-polarised): 62 s (1,344 k-points) and 83 s (2,916 k-points) on 16 vCPUs (Intel Xeon).", "r²SCAN+rVV10 single point (6 atoms, 726 k-points, spin-polarised): 30 s on 16 vCPUs (Intel Xeon).", "Together these used 47 vCPU-minutes."]}}